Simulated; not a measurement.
{"formula": "V2FeRh", "space_group": "P4/mmm", "property": "magnetocrystalline anisotropy and orbital moments", "method": {"name": "r²SCAN with spin–orbit coupling, in the projected form, by second variation, summed by tetrahedra", "program": "dft", "known_error": "On 20 ferromagnetic metals in our tests, given their measured structures and orders, it had the measured easy direction for 16 and the anisotropy constant within a factor of two for 10, but another order can reverse its sign. r²SCAN has no unique form for spins that can tilt. On 60 random magnets with small cells, in the DFT code but with smearing, older PAW data and coarser k-meshes, the spin–orbit part in its multicollinear form, which we trust less, differed from the projected form's by a median of 21%, and had the other sign for 6. In the projected form, second variation came within 10% of self-consistent runs for 56 of the 58 of those that had both."}, "notes": ["In the calculated order, spins are opposed in all of the Fe–V pairs at 2.52 Å and in none of the V–V pairs at 2.89 Å. The real crystal's pattern can be another.", "The anisotropy is for 0 K, and includes the dipolar energy. We haven't tested the orbital moments against measurements.", "The remaining notes are on the crystal's structure and ground state.", "r²SCAN puts the magnetic metals Cr, Fe and Co too low in energy beside many of their compounds, so one that has been made can seem unstable, most of all where that element is among its competing phases.", "r²SCAN can give a metal moments that are too large, or that the real one lacks, and can choose the wrong order."], "values": {"anisotropy_constant_MJ_per_m3": -0.91, "anisotropy_energy_meV_per_magnetic_atom": -0.1, "easy_plane_at_right_angles_to": "c", "direction_is_clear_of_the_k_point_error": true, "spin_magnetisation_T": 0.19, "orbital_moments_μB": {"spins along c": {"V": -0.011, "Fe": 0.035, "Rh": -0.011}, "spins along a": {"V": -0.008, "Fe": 0.033, "Rh": -0.017}}}, "structure": {"cell": {"a": 2.926, "c": 6.171}, "sites": [["V", "2g", 0, 0, 0.2344], ["Fe", "1c", 0.5, 0.5, 0], ["Rh", "1d", 0.5, 0.5, 0.5]], "relaxed_in": "r²SCAN", "starting_structure": "a calculated one from the Alexandria database"}, "ground_state": {"method": "r²SCAN", "program": "dft", "energy_above_hull_meV_per_atom": 121, "magnetic_order": "ferrimagnetic"}, "notes_on_the_results": {"notes": ["Spin–orbit coupling is added to the collinear state by second variation. In r²SCAN the spin moments within atomic spheres are V 1.35, Fe −2.41 μB. The magnetic atoms are taken to be those of V and Fe.", "The spins lie in the plane at right angles to c. Along c they cost 0.100 meV per magnetic atom more, so K = −0.91 MJ/m³, to within about 0.05 from the k-points and how they are summed.", "In meV per magnetic atom, the energy along a less that along c is made of −0.083 from spin–orbit coupling in second variation with smearing, −0.003 from removing the smearing and −0.013 from the dipolar fields between the atoms (without a sample's shape). Half the change in each element's spin–orbit energy is V +0.013, Fe −0.011, Rh −0.083. That splits what two elements cause together equally between them, and would add up to the first part if second order were exact.", "Orbital moments are means over a site's atoms, projected on orthogonalised (Löwdin) atomic orbitals, in second variation, and positive where parallel to the atom's spin.", "The anisotropy field 2|K|/M would be 12.3 T, but no field, magnetic hardness or energy product is given as a value where μ₀M is under 0.2 T.", "The dipolar part is summed over the spin density of the run without spin–orbit coupling. It leaves out each atom's field on itself, taking an atom to be all the points that lie nearest to it.", "In its projected form, r²SCAN sees the spin density only along the direction that is being tested, so a tilt of the spins away from that direction has no exchange field.", "The finest k-mesh has 8,112 points. The directions' energies are summed on it by tetrahedra, which have no smearing but converge more slowly with the k-mesh. The density, the spin and orbital moments and the elements' shares have a Gaussian smearing of 0.1 eV. The PAW data and the cutoff, of 561 eV, are the defaults of the DFT code."]}, "run_times": {"this_property": ["r²SCAN single point (4 atoms, 1,014 k-points, spin-polarised): 31 s on 4 vCPUs (Intel Xeon).", "NumPy and SciPy, dipolar sum over the spin density: 2 s on 4 vCPUs (Intel Xeon).", "r²SCAN single point with force-theorem magnetic anisotropy, continued from the converged state (4 atoms, 1,014 k-points, 8,112-point k-mesh for the non-self-consistent bands, spin-polarised): 4.6 min on 4 vCPUs (Intel Xeon).", "Together these used 20 vCPU-minutes."]}}